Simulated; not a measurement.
{"formula": "Y2Ru3Si", "space_group": "R-3m", "property": "Bader charges", "method": {"name": "r²SCAN, with Bader's analysis of the density", "program": "our DFT code", "known_error": "In our tests on over 100 crystals, our DFT code's and VASP's mean charges of an element differed by 0.01 e in the median, and by about 0.3 e at most, in perchlorates, where our DFT code's match a calculation with all the electrons."}, "notes": ["A Bader charge is not an oxidation state: in a salt it's usually smaller, and in an alloy it also counts how the atoms share the space.", "Our own script averages the atoms' charges, and gives any maximum of the density on a bond between two like atoms of a non-metal or metalloid to those atoms.", "Electrons between the atoms, as in an electride, count as an atom's unless the density has a maximum there.", "The remaining notes are on the crystal's structure and ground state.", "r²SCAN can give a metal moments that are too large, or that the real one lacks, and can choose the wrong order."], "caution": "The crystal's structure or ground state is in some doubt; see the notes after the results.", "structure": {"cell": {"a": 5.481, "c": 11.969}, "sites": [["Y", "6c", 0, 0, 0.3721], ["Ru", "9d", 0.5, 0, 0.5], ["Si", "3a", 0, 0, 0]], "relaxed_in": "r²SCAN", "starting_structure": "a calculated one from the Alexandria database"}, "values": {"mean_charges_e": {"Y": 1.56, "Ru": -0.97, "Si": -0.2}, "mean_basin_volumes_Å3": {"Y": 14.4, "Ru": 19.9, "Si": 15.4}}, "ground_state": {"method": "r²SCAN", "program": "our DFT code", "energy_above_hull_meV_per_atom": 58, "magnetic_order": "antiferromagnetic", "kind_of_order_is_decided_in_this_method": false}, "notes_on_the_results": {"notes": ["The remaining notes are on the crystal's structure and ground state.", "The magnetic order is undecided, since the lowest states are too close to rank with confidence.", "The ground state leaves out spin–orbit coupling, which is strong on Ru, and can change or remove the moments, and with them the order and any gap."]}, "run_times": {"this_property": ["Our DFT code, r²SCAN single point with Bader charges (12 atoms, 512 k-points, spin-polarised): 60 s on 16 vCPUs (AMD EPYC)."]}}